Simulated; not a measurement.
{"series": "A film of tetragonal (P4mm) PbTiO₃ (001), 9 cation planes thick, ending in PbO, at the polar bulk's lattice, between two like electrodes", "what_changes": "both electrodes", "about": "These values are gathered from the members' own records, and the series may have further members that aren't given here. A pair of members is compared in the methods that have both. The methods disagree on it if two put it in opposite orders, each by more than any stated margin, and it's otherwise too close to tell if one is within that margin. Signs are counted likewise. A percentage is null where the mean size is within the margin. Agreement between methods doesn't show that they're right.", "quantities": [{"quantity": "the electron barrier at the top electrode, with the polarisation pointing towards it, with HSE06's band edges, in eV", "methods_and_checks": ["Each is a shorted, periodic stack at 0 K, relaxed in r²SCAN+rVV10 in VASP from one domain, with interfaces that the learned potential PET-MAD proposed. The other methods are single points on that structure. The electrodes are strained onto the film, by amounts and in cells that can differ between members. An alloy is one ordered arrangement. A stack with an electrode of pure Fe, Co or Ni has collinear spin, and any other has no spin, even if it's magnetic. A barrier is the distance from the Fermi level to the film's band edge, extrapolated to its outermost cations along the straight line of the electrostatic potential at its middle's atoms, whose slope is the field. In a polar (001) fluorite that line is fitted with a tail from each face, which falls to 31% a plane, so its field is the one that the middle would have without the faces' distortions. The values with HSE06's edges are r²SCAN+rVV10's, moved by HSE06's shift of the edge in the film's bulk, so for one bulk their changes are r²SCAN+rVV10's own. These ideal interfaces miss our marks against measured ones, which are rough, oxidised and full of defects. Our 52 barriers with HSE06's edges are a mean of 0.6 eV (28%) off, counting three that we couldn't calculate as wholly wrong, and their changes between electrodes 0.47 eV (94%), with 71% of signs right. In GaN the Fermi level always came out too near the valence band, by up to 1.2 eV. In our own tests, HSE06 in the whole stack differed from its edges alone by a mean of 0.15 eV, and by up to 0.7 (25%). An electrode twice as thick moved two stacks' barriers by up to 0.07 eV (3%), and Quantum ESPRESSO matched VASP's PBEsol barriers to a mean of 0.01 eV (under 1%). Faces of nearly the same energy can have very different barriers, and the search can miss a lower one. Between HfO₂, Hf₀.₅Zr₀.₅O₂ and ZrO₂ on one electrode, beyond the usual shift between those films, 30% of the barriers differed by over 0.25 eV (14% of their mean), and the worst by 2.5 eV, which can reverse the change on switching. So such a difference may come from the face that was found, and not from the film or electrode."], "members": [{"member": "Pt(001)", "note": "Its cell has 15 Å², with an electrode strained by up to 1%. It has doubts on its thinness.", "HSE06's edges on r²SCAN+rVV10's line-up": 1.51}, {"member": "RuO₂-ended SrRuO₃(001)", "note": "Its cell has 15 Å², with an electrode strained by up to 1%. It has doubts on spin, a band edge that may pin a lower method and its thinness.", "HSE06's edges on r²SCAN+rVV10's line-up": 0.87}]}, {"quantity": "the electron barrier at the top electrode, with the polarisation pointing towards it, in eV", "methods_and_checks": ["Each is a shorted, periodic stack at 0 K, relaxed in r²SCAN+rVV10 in VASP from one domain, with interfaces that the learned potential PET-MAD proposed. The other methods are single points on that structure. The electrodes are strained onto the film, by amounts and in cells that can differ between members. An alloy is one ordered arrangement. A stack with an electrode of pure Fe, Co or Ni has collinear spin, and any other has no spin, even if it's magnetic. A barrier is the distance from the Fermi level to the film's band edge, extrapolated to its outermost cations along the straight line of the electrostatic potential at its middle's atoms, whose slope is the field. In a polar (001) fluorite that line is fitted with a tail from each face, which falls to 31% a plane, so its field is the one that the middle would have without the faces' distortions. These ideal interfaces miss our marks against measured ones, which are rough, oxidised and full of defects. Our 52 barriers with HSE06's edges are a mean of 0.6 eV (28%) off, counting three that we couldn't calculate as wholly wrong, and their changes between electrodes 0.47 eV (94%), with 71% of signs right. In GaN the Fermi level always came out too near the valence band, by up to 1.2 eV. In our own tests, HSE06 in the whole stack differed from its edges alone by a mean of 0.15 eV, and by up to 0.7 (25%). An electrode twice as thick moved two stacks' barriers by up to 0.07 eV (3%), and Quantum ESPRESSO matched VASP's PBEsol barriers to a mean of 0.01 eV (under 1%). Faces of nearly the same energy can have very different barriers, and the search can miss a lower one. Between HfO₂, Hf₀.₅Zr₀.₅O₂ and ZrO₂ on one electrode, beyond the usual shift between those films, 30% of the barriers differed by over 0.25 eV (14% of their mean), and the worst by 2.5 eV, which can reverse the change on switching. So such a difference may come from the face that was found, and not from the film or electrode."], "members": [{"member": "Pt(001)", "note": "Its cell has 15 Å², with an electrode strained by up to 1%. It has doubts on its thinness.", "r²SCAN+rVV10": 0.99, "PBEsol": 0.8, "LDA": 0.73, "RPBE": 0.82, "TASK": 1.19}, {"member": "RuO₂-ended SrRuO₃(001)", "note": "Its cell has 15 Å², with an electrode strained by up to 1%. It has doubts on spin, a band edge that may pin a lower method and its thinness.", "r²SCAN+rVV10": 0.35, "PBEsol": 0.12, "LDA": 0.07, "RPBE": 0.17, "TASK": 0.48}], "agreement": {"margin": 0.05, "all methods": {"on_each_member's_sign": {"agree": 2, "disagree": 0}, "on_each_pair's_order": {"agree": 1, "disagree": 0}}, "PBEsol against r²SCAN+rVV10": {"on_each_member's_sign": {"agree": 2, "disagree": 0}, "on_each_pair's_order": {"agree": 1, "disagree": 0}, "mean_difference": -0.21, "mean_absolute_difference_as_percent_of_the_mean_size": 31.3, "mean_absolute_difference_in_changes_between_members_as_percent_of_their_mean_size": 6.3}, "LDA against r²SCAN+rVV10": {"on_each_member's_sign": {"agree": 2, "disagree": 0}, "on_each_pair's_order": {"agree": 1, "disagree": 0}, "mean_difference": -0.27, "mean_absolute_difference_as_percent_of_the_mean_size": 40.3, "mean_absolute_difference_in_changes_between_members_as_percent_of_their_mean_size": 3.1}, "RPBE against r²SCAN+rVV10": {"on_each_member's_sign": {"agree": 2, "disagree": 0}, "on_each_pair's_order": {"agree": 1, "disagree": 0}, "mean_difference": -0.175, "mean_absolute_difference_as_percent_of_the_mean_size": 26.1, "mean_absolute_difference_in_changes_between_members_as_percent_of_their_mean_size": 1.6}, "TASK against r²SCAN+rVV10": {"on_each_member's_sign": {"agree": 2, "disagree": 0}, "on_each_pair's_order": {"agree": 1, "disagree": 0}, "mean_difference": 0.165, "mean_absolute_difference_as_percent_of_the_mean_size": 24.6, "mean_absolute_difference_in_changes_between_members_as_percent_of_their_mean_size": 10.9}}}, {"quantity": "the electron barrier at the top electrode, with the polarisation pointing away from it, with HSE06's band edges, in eV", "methods_and_checks": ["Each is a shorted, periodic stack at 0 K, relaxed in r²SCAN+rVV10 in VASP from one domain, with interfaces that the learned potential PET-MAD proposed. The other methods are single points on that structure. The electrodes are strained onto the film, by amounts and in cells that can differ between members. An alloy is one ordered arrangement. A stack with an electrode of pure Fe, Co or Ni has collinear spin, and any other has no spin, even if it's magnetic. A barrier is the distance from the Fermi level to the film's band edge, extrapolated to its outermost cations along the straight line of the electrostatic potential at its middle's atoms, whose slope is the field. In a polar (001) fluorite that line is fitted with a tail from each face, which falls to 31% a plane, so its field is the one that the middle would have without the faces' distortions. The values with HSE06's edges are r²SCAN+rVV10's, moved by HSE06's shift of the edge in the film's bulk, so for one bulk their changes are r²SCAN+rVV10's own. These ideal interfaces miss our marks against measured ones, which are rough, oxidised and full of defects. Our 52 barriers with HSE06's edges are a mean of 0.6 eV (28%) off, counting three that we couldn't calculate as wholly wrong, and their changes between electrodes 0.47 eV (94%), with 71% of signs right. In GaN the Fermi level always came out too near the valence band, by up to 1.2 eV. In our own tests, HSE06 in the whole stack differed from its edges alone by a mean of 0.15 eV, and by up to 0.7 (25%). An electrode twice as thick moved two stacks' barriers by up to 0.07 eV (3%), and Quantum ESPRESSO matched VASP's PBEsol barriers to a mean of 0.01 eV (under 1%). Faces of nearly the same energy can have very different barriers, and the search can miss a lower one. Between HfO₂, Hf₀.₅Zr₀.₅O₂ and ZrO₂ on one electrode, beyond the usual shift between those films, 30% of the barriers differed by over 0.25 eV (14% of their mean), and the worst by 2.5 eV, which can reverse the change on switching. So such a difference may come from the face that was found, and not from the film or electrode."], "members": [{"member": "Pt(001)", "note": "Its cell has 15 Å², with an electrode strained by up to 1%. It has doubts on its thinness.", "HSE06's edges on r²SCAN+rVV10's line-up": 1.77}, {"member": "RuO₂-ended SrRuO₃(001)", "note": "Its cell has 15 Å², with an electrode strained by up to 1%. It has doubts on spin, a band edge that may pin a lower method and its thinness.", "HSE06's edges on r²SCAN+rVV10's line-up": 1.48}]}, {"quantity": "the electron barrier at the top electrode, with the polarisation pointing away from it, in eV", "methods_and_checks": ["Each is a shorted, periodic stack at 0 K, relaxed in r²SCAN+rVV10 in VASP from one domain, with interfaces that the learned potential PET-MAD proposed. The other methods are single points on that structure. The electrodes are strained onto the film, by amounts and in cells that can differ between members. An alloy is one ordered arrangement. A stack with an electrode of pure Fe, Co or Ni has collinear spin, and any other has no spin, even if it's magnetic. A barrier is the distance from the Fermi level to the film's band edge, extrapolated to its outermost cations along the straight line of the electrostatic potential at its middle's atoms, whose slope is the field. In a polar (001) fluorite that line is fitted with a tail from each face, which falls to 31% a plane, so its field is the one that the middle would have without the faces' distortions. These ideal interfaces miss our marks against measured ones, which are rough, oxidised and full of defects. Our 52 barriers with HSE06's edges are a mean of 0.6 eV (28%) off, counting three that we couldn't calculate as wholly wrong, and their changes between electrodes 0.47 eV (94%), with 71% of signs right. In GaN the Fermi level always came out too near the valence band, by up to 1.2 eV. In our own tests, HSE06 in the whole stack differed from its edges alone by a mean of 0.15 eV, and by up to 0.7 (25%). An electrode twice as thick moved two stacks' barriers by up to 0.07 eV (3%), and Quantum ESPRESSO matched VASP's PBEsol barriers to a mean of 0.01 eV (under 1%). Faces of nearly the same energy can have very different barriers, and the search can miss a lower one. Between HfO₂, Hf₀.₅Zr₀.₅O₂ and ZrO₂ on one electrode, beyond the usual shift between those films, 30% of the barriers differed by over 0.25 eV (14% of their mean), and the worst by 2.5 eV, which can reverse the change on switching. So such a difference may come from the face that was found, and not from the film or electrode."], "members": [{"member": "Pt(001)", "note": "Its cell has 15 Å², with an electrode strained by up to 1%. It has doubts on its thinness.", "r²SCAN+rVV10": 1.25, "PBEsol": 1.04, "LDA": 1.0, "RPBE": 1.09, "TASK": 1.54}, {"member": "RuO₂-ended SrRuO₃(001)", "note": "Its cell has 15 Å², with an electrode strained by up to 1%. It has doubts on spin, a band edge that may pin a lower method and its thinness.", "r²SCAN+rVV10": 0.95, "PBEsol": 0.67, "LDA": 0.62, "RPBE": 0.74, "TASK": 1.15}], "agreement": {"margin": 0.05, "all methods": {"on_each_member's_sign": {"agree": 2, "disagree": 0}, "on_each_pair's_order": {"agree": 1, "disagree": 0}}, "PBEsol against r²SCAN+rVV10": {"on_each_member's_sign": {"agree": 2, "disagree": 0}, "on_each_pair's_order": {"agree": 1, "disagree": 0}, "mean_difference": -0.245, "mean_absolute_difference_as_percent_of_the_mean_size": 22.3, "mean_absolute_difference_in_changes_between_members_as_percent_of_their_mean_size": 23.3}, "LDA against r²SCAN+rVV10": {"on_each_member's_sign": {"agree": 2, "disagree": 0}, "on_each_pair's_order": {"agree": 1, "disagree": 0}, "mean_difference": -0.29, "mean_absolute_difference_as_percent_of_the_mean_size": 26.4, "mean_absolute_difference_in_changes_between_members_as_percent_of_their_mean_size": 26.7}, "RPBE against r²SCAN+rVV10": {"on_each_member's_sign": {"agree": 2, "disagree": 0}, "on_each_pair's_order": {"agree": 1, "disagree": 0}, "mean_difference": -0.185, "mean_absolute_difference_as_percent_of_the_mean_size": 16.8, "mean_absolute_difference_in_changes_between_members_as_percent_of_their_mean_size": 16.7}, "TASK against r²SCAN+rVV10": {"on_each_member's_sign": {"agree": 2, "disagree": 0}, "on_each_pair's_order": {"agree": 1, "disagree": 0}, "mean_difference": 0.245, "mean_absolute_difference_as_percent_of_the_mean_size": 22.3, "mean_absolute_difference_in_changes_between_members_as_percent_of_their_mean_size": 30.0}}}, {"quantity": "the upward polarisation in the film's middle, as a share of the bulk's at the same strain, after relaxing from the upward state", "methods_and_checks": ["Each is a shorted, periodic stack at 0 K, relaxed in r²SCAN+rVV10 in VASP from one domain, with interfaces that the learned potential PET-MAD proposed. The other methods are single points on that structure. The electrodes are strained onto the film, by amounts and in cells that can differ between members. An alloy is one ordered arrangement. A stack with an electrode of pure Fe, Co or Ni has collinear spin, and any other has no spin, even if it's magnetic. The barriers' changes on switching also miss our mark. Eight are a mean of 0.7 eV (130%) from measured ones, which is worse than guessing no change. SrRuO₃'s screening length on BaTiO₃ is 2.1 and 3.4 times two measured ones. An electrode twice as thick moved two stacks' changes by 0.05 eV (14 and 10%). Faces of nearly the same energy can have very different barriers, and the search can miss a lower one. Between HfO₂, Hf₀.₅Zr₀.₅O₂ and ZrO₂ on one electrode, beyond the usual shift between those films, 30% of the barriers differed by over 0.25 eV (14% of their mean), and the worst by 2.5 eV, which can reverse the change on switching. So such a difference may come from the face that was found, and not from the film or electrode."], "members": [{"member": "Pt(001)", "note": "Its cell has 15 Å², with an electrode strained by up to 1%. It has doubts on its thinness.", "r²SCAN+rVV10": 0.93}, {"member": "RuO₂-ended SrRuO₃(001)", "note": "Its cell has 15 Å², with an electrode strained by up to 1%. It has doubts on spin, a band edge that may pin a lower method and its thinness.", "r²SCAN+rVV10": 0.33}]}, {"quantity": "the top electrode's electron barrier with the polarisation pointing away from it, less that with it pointing towards it, in eV", "methods_and_checks": ["Each is a shorted, periodic stack at 0 K, relaxed in r²SCAN+rVV10 in VASP from one domain, with interfaces that the learned potential PET-MAD proposed. The other methods are single points on that structure. The electrodes are strained onto the film, by amounts and in cells that can differ between members. An alloy is one ordered arrangement. A stack with an electrode of pure Fe, Co or Ni has collinear spin, and any other has no spin, even if it's magnetic. A barrier is the distance from the Fermi level to the film's band edge, extrapolated to its outermost cations along the straight line of the electrostatic potential at its middle's atoms, whose slope is the field. In a polar (001) fluorite that line is fitted with a tail from each face, which falls to 31% a plane, so its field is the one that the middle would have without the faces' distortions. A cubic electrode on a perovskite starts from one registry in both polarities, and otherwise each polarity has its own lowest interfaces. A change in their bonding can outweigh the imperfect screening, and reverse the sign. The barriers' changes on switching also miss our mark. Eight are a mean of 0.7 eV (130%) from measured ones, which is worse than guessing no change. SrRuO₃'s screening length on BaTiO₃ is 2.1 and 3.4 times two measured ones. An electrode twice as thick moved two stacks' changes by 0.05 eV (14 and 10%). Faces of nearly the same energy can have very different barriers, and the search can miss a lower one. Between HfO₂, Hf₀.₅Zr₀.₅O₂ and ZrO₂ on one electrode, beyond the usual shift between those films, 30% of the barriers differed by over 0.25 eV (14% of their mean), and the worst by 2.5 eV, which can reverse the change on switching. So such a difference may come from the face that was found, and not from the film or electrode."], "members": [{"member": "Pt(001)", "note": "Its cell has 15 Å², with an electrode strained by up to 1%. It has doubts on its thinness.", "r²SCAN+rVV10": 0.26, "PBEsol": 0.24, "LDA": 0.27, "RPBE": 0.27, "TASK": 0.35}, {"member": "RuO₂-ended SrRuO₃(001)", "note": "Its cell has 15 Å², with an electrode strained by up to 1%. It has doubts on spin, a band edge that may pin a lower method and its thinness.", "r²SCAN+rVV10": 0.61, "PBEsol": 0.55, "LDA": 0.55, "RPBE": 0.57, "TASK": 0.67}], "agreement": {"margin": 0.05, "all methods": {"on_each_member's_sign": {"agree": 2, "disagree": 0}, "on_each_pair's_order": {"agree": 1, "disagree": 0}}, "PBEsol against r²SCAN+rVV10": {"on_each_member's_sign": {"agree": 2, "disagree": 0}, "on_each_pair's_order": {"agree": 1, "disagree": 0}, "mean_difference": -0.04, "mean_absolute_difference_as_percent_of_the_mean_size": 9.2, "mean_absolute_difference_in_changes_between_members_as_percent_of_their_mean_size": 11.4}, "LDA against r²SCAN+rVV10": {"on_each_member's_sign": {"agree": 2, "disagree": 0}, "on_each_pair's_order": {"agree": 1, "disagree": 0}, "mean_difference": -0.025, "mean_absolute_difference_as_percent_of_the_mean_size": 8.0, "mean_absolute_difference_in_changes_between_members_as_percent_of_their_mean_size": 20.0}, "RPBE against r²SCAN+rVV10": {"on_each_member's_sign": {"agree": 2, "disagree": 0}, "on_each_pair's_order": {"agree": 1, "disagree": 0}, "mean_difference": -0.015, "mean_absolute_difference_as_percent_of_the_mean_size": 5.7, "mean_absolute_difference_in_changes_between_members_as_percent_of_their_mean_size": 14.3}, "TASK against r²SCAN+rVV10": {"on_each_member's_sign": {"agree": 2, "disagree": 0}, "on_each_pair's_order": {"agree": 1, "disagree": 0}, "mean_difference": 0.075, "mean_absolute_difference_as_percent_of_the_mean_size": 17.2, "mean_absolute_difference_in_changes_between_members_as_percent_of_their_mean_size": 8.6}}}, {"quantity": "the top electrode's effective screening length, in Å", "methods_and_checks": ["Each is a shorted, periodic stack at 0 K, relaxed in r²SCAN+rVV10 in VASP from one domain, with interfaces that the learned potential PET-MAD proposed. The other methods are single points on that structure. The electrodes are strained onto the film, by amounts and in cells that can differ between members. An alloy is one ordered arrangement. A stack with an electrode of pure Fe, Co or Ni has collinear spin, and any other has no spin, even if it's magnetic. A barrier is the distance from the Fermi level to the film's band edge, extrapolated to its outermost cations along the straight line of the electrostatic potential at its middle's atoms, whose slope is the field. In a polar (001) fluorite that line is fitted with a tail from each face, which falls to 31% a plane, so its field is the one that the middle would have without the faces' distortions. The effective screening length is ε₀ times the barrier's change on switching, over the displacement field's. A cubic electrode on a perovskite starts from one registry in both polarities, and otherwise each polarity has its own lowest interfaces. A change in their bonding can outweigh the imperfect screening, and reverse the sign. The barriers' changes on switching also miss our mark. Eight are a mean of 0.7 eV (130%) from measured ones, which is worse than guessing no change. SrRuO₃'s screening length on BaTiO₃ is 2.1 and 3.4 times two measured ones. An electrode twice as thick moved two stacks' changes by 0.05 eV (14 and 10%). Faces of nearly the same energy can have very different barriers, and the search can miss a lower one. Between HfO₂, Hf₀.₅Zr₀.₅O₂ and ZrO₂ on one electrode, beyond the usual shift between those films, 30% of the barriers differed by over 0.25 eV (14% of their mean), and the worst by 2.5 eV, which can reverse the change on switching. So such a difference may come from the face that was found, and not from the film or electrode."], "members": [{"member": "Pt(001)", "note": "Its cell has 15 Å², with an electrode strained by up to 1%. It has doubts on its thinness.", "r²SCAN+rVV10": 0.014}, {"member": "RuO₂-ended SrRuO₃(001)", "note": "Its cell has 15 Å², with an electrode strained by up to 1%. It has doubts on spin, a band edge that may pin a lower method and its thinness.", "r²SCAN+rVV10": 0.095}]}, {"quantity": "the field along the polarisation, in MV/cm", "methods_and_checks": ["Each is a shorted, periodic stack at 0 K, relaxed in r²SCAN+rVV10 in VASP from one domain, with interfaces that the learned potential PET-MAD proposed. The other methods are single points on that structure. The electrodes are strained onto the film, by amounts and in cells that can differ between members. An alloy is one ordered arrangement. A stack with an electrode of pure Fe, Co or Ni has collinear spin, and any other has no spin, even if it's magnetic. A barrier is the distance from the Fermi level to the film's band edge, extrapolated to its outermost cations along the straight line of the electrostatic potential at its middle's atoms, whose slope is the field. In a polar (001) fluorite that line is fitted with a tail from each face, which falls to 31% a plane, so its field is the one that the middle would have without the faces' distortions. A cubic electrode on a perovskite starts from one registry in both polarities, and otherwise each polarity has its own lowest interfaces. A change in their bonding can outweigh the imperfect screening, and reverse the sign. The barriers' changes on switching also miss our mark. Eight are a mean of 0.7 eV (130%) from measured ones, which is worse than guessing no change. SrRuO₃'s screening length on BaTiO₃ is 2.1 and 3.4 times two measured ones. An electrode twice as thick moved two stacks' changes by 0.05 eV (14 and 10%). Faces of nearly the same energy can have very different barriers, and the search can miss a lower one. Between HfO₂, Hf₀.₅Zr₀.₅O₂ and ZrO₂ on one electrode, beyond the usual shift between those films, 30% of the barriers differed by over 0.25 eV (14% of their mean), and the worst by 2.5 eV, which can reverse the change on switching. So such a difference may come from the face that was found, and not from the film or electrode."], "members": [{"member": "Pt(001)", "note": "Its cell has 15 Å², with an electrode strained by up to 1%. It has doubts on its thinness.", "r²SCAN+rVV10": -1.59, "PBEsol": -1.48, "LDA": -1.62, "RPBE": -1.6, "TASK": -2.09}, {"member": "RuO₂-ended SrRuO₃(001)", "note": "Its cell has 15 Å², with an electrode strained by up to 1%. It has doubts on spin, a band edge that may pin a lower method and its thinness.", "r²SCAN+rVV10": -3.82, "PBEsol": -3.48, "LDA": -3.49, "RPBE": -3.59, "TASK": -4.24}], "agreement": {"margin": 0.3, "all methods": {"on_each_member's_sign": {"agree": 2, "disagree": 0}, "on_each_pair's_order": {"agree": 1, "disagree": 0}}, "PBEsol against r²SCAN+rVV10": {"on_each_member's_sign": {"agree": 2, "disagree": 0}, "on_each_pair's_order": {"agree": 1, "disagree": 0}, "mean_difference": 0.225, "mean_absolute_difference_as_percent_of_the_mean_size": 8.3, "mean_absolute_difference_in_changes_between_members_as_percent_of_their_mean_size": 10.3}, "LDA against r²SCAN+rVV10": {"on_each_member's_sign": {"agree": 2, "disagree": 0}, "on_each_pair's_order": {"agree": 1, "disagree": 0}, "mean_difference": 0.15, "mean_absolute_difference_as_percent_of_the_mean_size": 6.7, "mean_absolute_difference_in_changes_between_members_as_percent_of_their_mean_size": 16.1}, "RPBE against r²SCAN+rVV10": {"on_each_member's_sign": {"agree": 2, "disagree": 0}, "on_each_pair's_order": {"agree": 1, "disagree": 0}, "mean_difference": 0.11, "mean_absolute_difference_as_percent_of_the_mean_size": 4.4, "mean_absolute_difference_in_changes_between_members_as_percent_of_their_mean_size": 10.8}, "TASK against r²SCAN+rVV10": {"on_each_member's_sign": {"agree": 2, "disagree": 0}, "on_each_pair's_order": {"agree": 1, "disagree": 0}, "mean_difference": -0.46, "mean_absolute_difference_as_percent_of_the_mean_size": 17.0, "mean_absolute_difference_in_changes_between_members_as_percent_of_their_mean_size": 3.6}}}]}